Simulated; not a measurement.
{"material": "amorphous SiO₂/largely crystalline HfO₂ with an oxide layer of 75% V and 25% Tc", "family": "dipole layers between amorphous silica and largely crystalline hafnia", "design": {"dopant": "Tc", "codopant": "V", "share": 75}, "added_cations_1e14_per_cm2": {"Tc": 1.81, "V": 5.44}, "method": "Learned potentials made this structure. NEP89 quenched the two films, and PET-MAD relaxed them, and then, with every mass set to 25 u, melted the middle of the stack at 5000 K, held it at 3200 K for 4.5 ps, cooled it to 1400 K in 9 ps and then to 100 K, and relaxed it. r²SCAN at 500 eV (PAW, Γ point, dipole correction) then relaxed it for up to 12 steps, towards 0.12 eV/Å. Atoms tagged 0 stayed where the potentials put them, and those tagged 2 moved as one body. The undoped stacks' and crystalline oxides' values were calculated beforehand in the DFT code, with the same PAW files. A threshold shift is the vacuum step of a blank, which is the same stack with a layer of HfO₂, less this stack's. In trials with Tc alone, no chain of bonds joined the silica to the hafnia in 8 of 11 cells. The shift of such a cell is that of two separate faces with the oxide between them, and not of a bonded gate stack.", "check_against_measurements": "This method missed its check: for six elements, differences between mean shifts were 0.32 V off, where 0.25 was allowed and predicting no change gives 0.44. That supports a large change's direction, and not its size. The other quantities are unchecked. No measured shift was compared for Tc. No measured shift was compared for V.", "limits": "There is no silicon channel, gate metal or fixed charge, and the layer was put at the interface by hand. The potentials have no explicit long-range electrostatics. PET-MAD's energies favour large dipoles more than r²SCAN's do, so it probably exaggerates differences between layers. The slab's free faces can set its gap. The melt's height is fixed by an assumed volume for each oxide, which the added thickness mostly repeats.", "note": "This is one small glass. Its step scatters from glass to glass by 0.6 to 1.2 V, depending on the layer, so only the mean of many is a prediction. A state's shares are as the DFT code divides it among the atoms, and another division would give other shares.", "zero_of_the_shifts": "The blank only adds HfO₂ to HfO₂, which should shift nothing, yet its vacuum step lies 0.26 ± 0.05 V from that of the stack with no layer, for an unknown cause. So the zero of these shifts is unsure by about that much, and those from the blank were mostly more negative than the measured ones. This layer's mean shift is negative from the blank and positive from the stack with no layer, so the calculation doesn't show which way it moves a threshold.", "r2SCAN": {"vacuum_step_hafnia_less_silica_eV": -1.576, "slab_gap_eV": 2.092, "highest_filled_state_shares": {"O": 0.95, "Si": 0.0, "Hf": 0.02, "Tc": 0.0, "V": 0.02}, "lowest_empty_state_shares": {"O": 0.24, "Si": 0.0, "Hf": 0.02, "Tc": 0.0, "V": 0.74}, "threshold_shift_V": -0.032, "largest_force_left_eV_per_angstrom": 0.089, "dopants": {"Tc": {"effective_coordination_number": 3.81, "oxygen_bond_angstrom": 1.706, "share_of_its_oxygens_on_Si": 0.12, "share_of_its_oxygens_on_Hf": 0.25}, "V": {"effective_coordination_number": 4.03, "oxygen_bond_angstrom": 1.737, "share_of_its_oxygens_on_Si": 0.14, "share_of_its_oxygens_on_Hf": 0.68}}, "Si_O_Si_bridges": 46, "oxygens_on_one_Si": 4, "O_O_bonds": 0}, "structure_from_the_learned_potentials": {"cell_angstrom": [10.5, 10.5, 30.0], "elements": "O O O Si O Si O Si O O O Si Si O Si O Si O O Si O O O Si Si O O O Si Si O Si O Si O Si O Si O Si O O Si O Si O O O O Si O O O O O O O O O O Si O Si O Si O O O O O Si O Hf Hf O Hf O O O O O O Hf O Hf Hf O Hf O Hf O O O O O Hf Hf Hf O O Hf O Hf O O O O Hf Hf O O O Hf O O O Hf O O Hf O O O Hf O O O O O O Hf O Hf O O O Hf O O Hf O O Hf O Tc O O O O O V O O O O O V O V O O O V O O O O O O O O V Tc V", "tags": "111010011010001111101001000000111001010101100100101101010011110010001110222112122122121111221112111212121121212122121122212221212111212212121221111111111111111111111111111111", "positions_angstrom": [[2.609, 5.924, 9.798], [3.621, 1.662, 11.461], [4.774, 0.206, 9.64], [3.048, 6.274, 8.271], [5.5, 5.552, 9.265], [3.704, 4.766, 5.806], [3.866, 1.414, 7.317], [3.629, 0.185, 10.771], [0.25, 8.43, 12.495], [5.513, 8.206, 5.192], [6.844, 5.823, 11.404], [8.765, 9.824, 6.124], [5.03, 0.634, 8.133], [2.208, 0.648, 5.368], [0.89, 7.155, 13.296], [2.111, 9.082, 16.188], [5.602, 7.086, 8.778], [8.597, 7.998, 11.205], [8.486, 1.502, 9.661], [8.962, 6.721, 6.315], [3.94, 7.006, 11.903], [8.94, 5.704, 7.595], [10.147, 10.12, 5.28], [2.841, 5.905, 11.407], [7.987, 1.631, 8.111], [7.657, 6.452, 5.345], [0.04, 3.918, 8.752], [5.44, 9.821, 7.242], [5.764, 9.775, 5.635], [8.961, 4.293, 8.392], [8.482, 8.164, 15.175], [7.085, 7.447, 11.243], [0.708, 1.362, 8.739], [3.611, 1.467, 5.716], [2.461, 5.691, 5.203], [4.64, 8.309, 12.592], [8.666, 0.412, 7.314], [9.197, 1.562, 11.106], [1.766, 6.825, 7.45], [1.016, 10.276, 8.953], [6.324, 6.992, 7.389], [7.868, 4.308, 9.621], [3.724, 3.173, 10.862], [6.371, 1.542, 8.184], [6.106, 6.777, 5.783], [9.368, 0.07, 11.724], [8.414, 3.063, 7.462], [5.112, 5.533, 5.38], [2.313, 10.249, 9.939], [1.471, 6.856, 5.841], [6.424, 7.95, 9.834], [10.487, 9.313, 9.806], [4.819, 0.511, 5.04], [3.651, 2.857, 16.415], [8.879, 8.308, 6.72], [5.356, 3.456, 10.567], [3.632, 4.993, 7.427], [3.628, 3.132, 5.394], [1.434, 6.167, 12.133], [0.114, 2.398, 10.97], [9.823, 9.062, 11.301], [6.24, 8.206, 12.387], [1.202, 9.896, 5.786], [1.726, 8.403, 5.307], [6.415, 4.697, 10.27], [1.096, 9.805, 7.391], [4.09, 7.516, 8.47], [7.354, 10.024, 5.307], [8.315, 2.425, 12.176], [2.474, 3.124, 9.746], [0.885, 2.755, 9.563], [10.402, 6.494, 5.574], [4.062, 9.578, 24.526], [9.319, 9.573, 24.538], [5.209, 0.824, 24.96], [3.174, 9.421, 20.798], [1.651, 4.159, 21.057], [0.282, 2.572, 23.142], [8.328, 10.299, 16.815], [5.534, 6.076, 23.141], [5.205, 4.327, 24.956], [1.537, 6.171, 19.41], [4.058, 6.074, 24.526], [8.065, 2.573, 22.955], [5.707, 0.896, 19.567], [1.4, 0.824, 23.424], [9.571, 6.19, 19.261], [0.35, 7.816, 19.515], [4.603, 9.612, 19.233], [5.657, 4.298, 19.574], [0.285, 9.574, 23.143], [8.06, 6.076, 22.955], [6.942, 0.861, 21.303], [4.447, 2.56, 19.31], [7.026, 7.885, 17.543], [1.395, 7.823, 23.42], [3.532, 4.908, 17.051], [3.071, 2.541, 20.8], [7.007, 2.662, 19.405], [2.769, 0.829, 24.899], [0.296, 4.538, 19.254], [10.462, 7.819, 24.954], [3.045, 5.979, 20.734], [5.204, 7.825, 24.957], [3.269, 0.571, 17.402], [6.946, 7.95, 21.242], [8.023, 0.825, 24.917], [5.934, 8.015, 19.421], [4.059, 2.574, 24.528], [1.537, 0.694, 21.311], [2.808, 6.071, 22.937], [10.132, 9.989, 19.478], [1.396, 4.322, 23.421], [2.814, 9.585, 22.939], [4.139, 0.762, 21.053], [5.54, 9.577, 23.147], [8.321, 2.702, 20.878], [4.266, 7.665, 20.766], [2.765, 4.326, 24.895], [9.317, 2.57, 24.538], [0.28, 6.072, 23.138], [6.948, 4.339, 21.325], [8.019, 7.825, 24.912], [6.65, 4.325, 23.438], [10.462, 4.321, 24.956], [6.737, 6.086, 19.476], [2.812, 2.572, 22.938], [5.561, 4.188, 17.402], [2.766, 7.826, 24.889], [9.447, 7.945, 20.979], [8.384, 9.692, 20.923], [2.228, 7.589, 14.126], [9.314, 6.071, 24.537], [9.971, 2.454, 19.404], [8.019, 4.324, 24.912], [8.069, 9.582, 22.956], [8.258, 6.111, 20.823], [10.466, 0.822, 24.959], [1.68, 7.916, 21.269], [6.654, 0.826, 23.441], [7.949, 4.354, 14.327], [5.539, 2.575, 23.148], [6.649, 7.826, 23.438], [9.44, 4.394, 20.897], [9.056, 3.814, 13.192], [9.94, 8.159, 17.591], [4.222, 4.322, 21.083], [0.964, 1.825, 16.664], [1.939, 4.458, 15.481], [5.912, 1.157, 17.51], [0.269, 0.982, 20.02], [4.281, 8.275, 16.985], [9.496, 0.974, 21.318], [3.984, 9.622, 11.919], [4.54, 8.466, 14.222], [2.046, 6.542, 16.777], [2.269, 2.134, 17.469], [1.848, 1.636, 19.244], [3.027, 9.395, 17.504], [9.448, 5.084, 12.161], [7.133, 9.708, 19.381], [2.103, 3.849, 18.198], [0.842, 5.584, 15.947], [2.081, 9.046, 19.004], [0.064, 6.394, 14.49], [10.436, 3.288, 13.994], [3.34, 4.414, 11.824], [10.388, 4.883, 17.173], [6.135, 2.492, 15.197], [4.113, 5.674, 18.899], [4.18, 6.145, 15.476], [3.485, 7.668, 15.371], [8.434, 8.632, 16.781], [5.464, 2.538, 16.62]]}, "structure_after_r2SCAN": {"cell_angstrom": [10.5, 10.5, 30.0], "elements": "O O O Si O Si O Si O O O Si Si O Si O Si O O Si O O O Si Si O O O Si Si O Si O Si O Si O Si O Si O O Si O Si O O O O Si O O O O O O O O O O Si O Si O Si O O O O O Si O Hf Hf O Hf O O O O O O Hf O Hf Hf O Hf O Hf O O O O O Hf Hf Hf O O Hf O Hf O O O O Hf Hf O O O Hf O O O Hf O O Hf O O O Hf O O O O O O Hf O Hf O O O Hf O O Hf O O Hf O Tc O O O O O V O O O O O V O V O O O V O O O O O O O O V Tc V", "tags": "111010011010001111101001000000111001010101100100101101010011110010001110222112122122121111221112111212121121212122121122212221212111212212121221111111111111111111111111111111", "positions_angstrom": [[2.63, 5.935, 9.805], [3.599, 1.685, 11.465], [4.725, 0.221, 9.628], [3.048, 6.274, 8.271], [5.499, 5.564, 9.263], [3.704, 4.766, 5.806], [3.866, 1.414, 7.317], [3.578, 0.219, 10.754], [0.311, 8.62, 12.283], [5.513, 8.206, 5.192], [6.853, 5.854, 11.391], [8.765, 9.824, 6.124], [5.03, 0.634, 8.133], [2.208, 0.648, 5.368], [0.858, 7.364, 13.132], [1.986, 9.4, 15.908], [5.599, 7.094, 8.772], [8.572, 8.056, 11.192], [8.484, 1.535, 9.648], [8.962, 6.721, 6.315], [3.942, 7.018, 11.948], [8.94, 5.704, 7.595], [10.147, 10.12, 5.28], [2.837, 5.937, 11.417], [7.987, 1.631, 8.111], [7.657, 6.452, 5.345], [0.04, 3.918, 8.752], [5.44, 9.821, 7.242], [5.764, 9.775, 5.635], [8.961, 4.293, 8.392], [8.161, 8.495, 14.852], [7.068, 7.481, 11.236], [0.73, 1.422, 8.68], [3.611, 1.467, 5.716], [2.461, 5.691, 5.203], [4.623, 8.36, 12.569], [8.666, 0.412, 7.314], [9.156, 1.626, 11.098], [1.766, 6.825, 7.45], [0.984, 10.337, 8.919], [6.324, 6.992, 7.389], [7.857, 4.316, 9.615], [3.708, 3.205, 10.891], [6.371, 1.542, 8.184], [6.106, 6.777, 5.783], [9.252, 0.142, 11.728], [8.414, 3.063, 7.462], [5.112, 5.533, 5.38], [2.244, 10.284, 9.952], [1.471, 6.856, 5.841], [6.402, 7.972, 9.828], [10.357, 9.456, 9.714], [4.819, 0.511, 5.04], [3.239, 3.222, 16.209], [8.879, 8.308, 6.72], [5.336, 3.498, 10.598], [3.632, 4.993, 7.427], [3.628, 3.132, 5.394], [1.418, 6.259, 12.1], [0.104, 2.394, 10.962], [9.742, 9.18, 11.208], [6.219, 8.234, 12.382], [1.202, 9.896, 5.786], [1.726, 8.403, 5.307], [6.41, 4.717, 10.269], [1.096, 9.805, 7.391], [4.09, 7.516, 8.47], [7.354, 10.024, 5.307], [8.244, 2.542, 12.108], [2.464, 3.155, 9.768], [0.887, 2.774, 9.561], [10.402, 6.494, 5.574], [3.573, 10.044, 24.251], [8.829, 10.039, 24.263], [4.719, 1.291, 24.685], [2.694, 9.878, 20.543], [1.167, 4.604, 20.802], [-0.207, 3.039, 22.866], [7.988, 10.689, 16.428], [5.045, 6.543, 22.866], [4.715, 4.794, 24.68], [1.056, 6.617, 19.187], [3.569, 6.54, 24.25], [7.575, 3.039, 22.68], [5.233, 1.358, 19.311], [0.91, 1.291, 23.148], [9.083, 6.664, 18.983], [-0.126, 8.266, 19.254], [4.11, 10.098, 18.977], [5.199, 4.74, 19.342], [-0.204, 10.04, 22.868], [7.57, 6.542, 22.679], [6.462, 1.31, 21.028], [3.973, 3.01, 19.049], [6.745, 8.3, 17.26], [0.905, 8.29, 23.144], [3.115, 5.248, 16.866], [2.587, 2.999, 20.529], [6.55, 3.106, 19.152], [2.279, 1.296, 24.624], [-0.173, 4.995, 19.006], [9.972, 8.285, 24.678], [2.587, 6.427, 20.481], [4.715, 8.291, 24.681], [2.851, 0.964, 17.169], [6.455, 8.42, 20.938], [7.533, 1.291, 24.641], [5.442, 8.472, 19.033], [3.57, 3.04, 24.253], [1.038, 1.158, 21.055], [2.318, 6.537, 22.661], [9.632, 10.428, 19.196], [0.906, 4.789, 23.146], [2.324, 10.052, 22.663], [3.651, 1.227, 20.803], [5.05, 10.044, 22.871], [7.869, 3.158, 20.615], [3.78, 8.12, 20.444], [2.276, 4.792, 24.619], [8.827, 3.036, 24.263], [-0.21, 6.538, 22.863], [6.48, 4.8, 21.055], [7.53, 8.291, 24.636], [6.161, 4.791, 23.162], [9.972, 4.788, 24.68], [6.233, 6.548, 19.197], [2.323, 3.038, 22.662], [5.156, 4.579, 17.181], [2.276, 8.293, 24.613], [8.965, 8.403, 20.716], [7.873, 10.129, 20.638], [2.156, 7.825, 13.991], [8.824, 6.537, 24.262], [9.524, 2.898, 19.146], [7.529, 4.79, 24.636], [7.579, 10.048, 22.68], [7.762, 6.596, 20.537], [9.976, 1.288, 24.683], [1.197, 8.401, 21.001], [6.165, 1.292, 23.165], [7.801, 4.653, 14.102], [5.049, 3.041, 22.872], [6.16, 8.292, 23.163], [8.955, 4.864, 20.618], [8.944, 3.974, 13.083], [9.636, 8.58, 17.254], [3.75, 4.757, 20.858], [0.537, 2.204, 16.413], [1.574, 4.845, 15.31], [5.488, 1.555, 17.253], [-0.218, 1.415, 19.754], [4.016, 8.579, 16.982], [9.007, 1.408, 21.053], [3.94, 9.629, 11.866], [4.506, 8.671, 14.19], [1.717, 6.918, 16.634], [1.827, 2.513, 17.24], [1.389, 1.969, 18.978], [2.708, 9.788, 17.335], [9.495, 5.13, 11.994], [6.639, 10.153, 19.077], [1.635, 4.204, 18.01], [0.511, 6.007, 15.776], [1.621, 9.484, 18.721], [-0.148, 6.761, 14.265], [10.228, 3.403, 13.995], [3.299, 4.44, 11.855], [9.97, 5.333, 16.943], [5.696, 2.912, 14.935], [3.633, 6.051, 18.679], [3.958, 6.436, 15.408], [3.345, 7.984, 15.28], [8.119, 9.023, 16.437], [5.06, 2.951, 16.378]]}, "run_times": ["melt and quench of 2 cells with the learned potential PET-MAD, 64 runs (174 atoms): 2,580 to 5,944 s each on 4 vCPUs (AMD EPYC, Intel Xeon).", "r²SCAN relaxation, 127 runs (174 atoms): 127 to 1,290 s each on 16 vCPUs (AMD EPYC, Intel Xeon).", "HSE06 single point, 4 runs (174 atoms): 1,443 to 2,003 s each on 16 vCPUs (Intel Xeon)."]}